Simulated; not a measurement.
{"formula": "ZnSO4", "space_group": "F-43m", "property": "band gap under pressure", "method": {"name": "r²SCAN, from cells of slightly less and more volume with the shape and atoms relaxed, at 0 K", "program": "dft", "known_error": "In our tests of r²SCAN on nine mostly stiff crystals without moments, the gap's dE/d ln V was on average 1.0 eV from the measured one and its dE/dP 7 meV per GPa, though a soft crystal's error per GPa can be many times that."}, "notes": ["The remaining notes are on the crystal's structure and ground state.", "A real form can lie above another if it is made at high pressure or temperature. DFT can also misrank two forms, as r²SCAN puts rutile above anatase, and hcp Co above bcc.", "The gap in r²SCAN is typically 20 to 30% too narrow, by our tests."], "values": {"gap_slope_with_pressure_meV_per_GPa": 114, "gap_slope_with_log_volume_eV": -9.0, "least_direct_gap_slope_with_log_volume_eV": -9.01, "hydrostatic_bulk_modulus_GPa": 79.0}, "structure": {"cell": {"a": 7.789}, "sites": [["Zn", "4a", 0, 0, 0], ["S", "4c", 0.25, 0.25, 0.25], ["O", "16e", 0.1414, 0.1414, 0.1414]], "relaxed_in": "r²SCAN", "starting_structure": "a calculated one from the Materials Project"}, "ground_state": {"method": "r²SCAN", "program": "dft", "energy_above_hull_meV_per_atom": 97, "band_gap_eV": 5.27, "magnetic_order": "none"}, "notes_on_the_results": {"notes": ["With 2% less and more volume (steps of 0.02 in ln V), and the shape and atoms relaxed, the pressure changes by +1.66 and −1.50 GPa, which is a bulk modulus of 79.0 GPa.", "The r²SCAN gap changes by +176 meV when squeezed and by −184 meV when stretched, so dE/d ln V is −9.00 eV and dE/dP is 114.0 meV per GPa.", "The gap stays direct, so the least direct gap has nearly the same slope.", "The remaining notes are on the crystal's structure and ground state.", "The crystal lies 97 meV per atom above another structure of this formula, one built by analogy with a form of MgSO₄, in space group Cmcm.", "Another structure of this formula, a measured one (COD 9009831) in space group Pnma, lies 94 meV per atom below the crystal."]}, "run_times": {"this_property": ["r²SCAN relaxation in a fixed cell, 3 runs (6 atoms, 7×7×7 k-mesh): from 8 s (2 steps) to 11 s (3 steps) on 4 vCPUs (AMD EPYC), summing to 29 s.", "r²SCAN single point with band energies, 3 runs (6 atoms, bands at 21 k-points): from 6 s (5×5×5 k-mesh) to 8 s (4×4×4 k-mesh) on 4 vCPUs (AMD EPYC), summing to 20 s.", "Together these used 3.3 vCPU-minutes."]}}